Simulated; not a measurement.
{"series": "Core levels after adsorption of the compounds MF3 on Si(100)-(2×1), with one OH and one H on each dimer, and every OH on the same side of the row", "what_changes": "the central atom M", "about": "These values are gathered from the members' own records, and the series may have further members that aren't given here. A pair of members is compared in the methods that have both. The methods disagree on it if two put it in opposite orders, each by more than any stated margin, and it's otherwise too close to tell if one is within that margin. Signs are counted likewise. A percentage is null where the mean size is within the margin. Agreement between methods doesn't show that they're right.", "quantities": [{"quantity": "shift of the named atom's line from the free molecule's, in eV", "methods_and_checks": ["Plane-wave PAW DFT in VASP 6.6.1, as the difference of total energies with and without a core hole, corrected on a surface for the hole's periodic images. Each functional takes the same structure, which r²SCAN+rVV10 in our DFT code relaxed, mostly from a learned potential's proposal. Each element's binding energies are tied to one measured line, so the functionals' agreement on their size shows little, and it's their changes between members that test them. The runs have a frozen core, and on our test molecules r²SCAN's 2p shifts of Al, Si, P and S were on average 6 to 7% larger than all-electron PySCF's, by up to 0.6 eV, and some metals' were off by as large a share or more. A small shift whose initial- and final-state parts nearly cancel can be off by a larger one. A member with unlike atoms of an element gives the sort that its note names. Unless the quantity names an element, that atom can be of another element from one member to the next, as the one that binds comes first. Outside metals each face has its own zero, its vacuum level, so a change of binding energy between faces includes that of their potentials, and spectra wouldn't show it as it stands. Members can differ in their site and coverage, and their own records have the known errors."], "members": [{"member": "BF3", "note": "1s of B in BF3, bonded to 3 F, and to O of the surface; counted from free BF3's B bonded to 3 F; its sort is unchecked against measurements", "r²SCAN": -3.83, "HSE06": -3.88, "PBEsol": -3.85}, {"member": "ClF3", "note": "2p3/2 of Cl in ClF3 (which has no bond to the surface), bonded to 3 F; counted from free ClF3's Cl bonded to 3 F; its own record has a doubt. Its energy was slow to settle, probably as electrons drifted into a level that the hole pulls down, so every functional's value may include some or all of that transfer.", "r²SCAN": -5.62, "HSE06": -5.18, "PBEsol": -5.68}], "agreement": {"margin": 0.1, "all methods": {"on_each_member's_sign": {"agree": 2, "disagree": 0}, "on_each_pair's_order": {"agree": 1, "disagree": 0}}, "HSE06 against r²SCAN": {"on_each_member's_sign": {"agree": 2, "disagree": 0}, "on_each_pair's_order": {"agree": 1, "disagree": 0}, "mean_difference": 0.195, "mean_absolute_difference_as_percent_of_the_mean_size": 5.2, "mean_absolute_difference_in_changes_between_members_as_percent_of_their_mean_size": 27.4}, "PBEsol against r²SCAN": {"on_each_member's_sign": {"agree": 2, "disagree": 0}, "on_each_pair's_order": {"agree": 1, "disagree": 0}, "mean_difference": -0.04, "mean_absolute_difference_as_percent_of_the_mean_size": 0.8, "mean_absolute_difference_in_changes_between_members_as_percent_of_their_mean_size": 2.2}}}, {"quantity": "F 1s binding energy from the clean face's vacuum level, in eV", "methods_and_checks": ["Plane-wave PAW DFT in VASP 6.6.1, as the difference of total energies with and without a core hole, corrected on a surface for the hole's periodic images. Each functional takes the same structure, which r²SCAN+rVV10 in our DFT code relaxed, mostly from a learned potential's proposal. Each element's binding energies are tied to one measured line, so the functionals' agreement on their size shows little, and it's their changes between members that test them. The runs have a frozen core, and on our test molecules r²SCAN's 2p shifts of Al, Si, P and S were on average 6 to 7% larger than all-electron PySCF's, by up to 0.6 eV, and some metals' were off by as large a share or more. A small shift whose initial- and final-state parts nearly cancel can be off by a larger one. A member with unlike atoms of an element gives the sort that its note names. Unless the quantity names an element, that atom can be of another element from one member to the next, as the one that binds comes first. Outside metals each face has its own zero, its vacuum level, so a change of binding energy between faces includes that of their potentials, and spectra wouldn't show it as it stands. Members can differ in their site and coverage, and their own records have the known errors."], "members": [{"member": "BF3", "note": "1s of F in BF3, bonded to B; its sort is unchecked against measurements", "r²SCAN": 690.47, "HSE06": 690.43, "PBEsol": 690.39}, {"member": "ClF3", "note": "1s of F in ClF3 (which has no bond to the surface), bonded to Cl; the mean of 2 at 688.67 and 1 at 689.09 in r²SCAN; its own record has a doubt. At least one line's energy was slow to settle, probably as electrons drifted into a level that the hole pulls down, so every functional's value may include some or all of that transfer.", "r²SCAN": 688.81, "HSE06": 688.94, "PBEsol": 688.81}], "agreement": {"margin": 0.1, "all methods": {"on_each_member's_sign": {"agree": 2, "disagree": 0}, "on_each_pair's_order": {"agree": 1, "disagree": 0}}, "HSE06 against r²SCAN": {"on_each_member's_sign": {"agree": 2, "disagree": 0}, "on_each_pair's_order": {"agree": 1, "disagree": 0}, "mean_difference": 0.045, "mean_absolute_difference_as_percent_of_the_mean_size": 0.0, "mean_absolute_difference_in_changes_between_members_as_percent_of_their_mean_size": 10.2}, "PBEsol against r²SCAN": {"on_each_member's_sign": {"agree": 2, "disagree": 0}, "on_each_pair's_order": {"agree": 1, "disagree": 0}, "mean_difference": -0.04, "mean_absolute_difference_as_percent_of_the_mean_size": 0.0, "mean_absolute_difference_in_changes_between_members_as_percent_of_their_mean_size": 4.8}}}]}